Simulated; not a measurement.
{"material": "amorphous Ge₃₂S₄₈Te₂₀", "nominal_atomic_percent": {"Ge": 32.0, "S": 48.0, "Te": 20.0}, "how_its_cells_were_made": "A learned potential (a NEP) cooled 6 melts of about 100 atoms (starting temperature 1200 K) at 0.7 K/ps, under 0.3 GPa, and another, PET-MAD, annealed them. VASP, in r²SCAN+rVV10 without spin, then relaxed each glass's atoms and volume at 0 K. The melts were cooled under a load, which was chosen to bring six trial glasses near their measured densities. So fast a quench leaves more disorder than a real glass has, and the composition may really crystallise or unmix.", "cell": "Number 5 of 6. One cell's values scatter about the glass's.", "atoms_in_the_cell": {"Ge": 32, "S": 48, "Te": 20}, "structure": {"method": "A learned potential's quench, last relaxed in r²SCAN+rVV10 by our DFT code.", "cubic_cell_side_angstrom": 14.32, "positions_angstrom": {"Ge": [[5.17, 13.9, 12.36], [5.38, 4.97, 12.34], [0.98, 11.98, 6.57], [2.99, 5.76, 9.17], [8.02, 11.95, 1.54], [13.23, 4.61, 8.9], [2.5, 1.18, 2.93], [4.3, 1.85, 14.05], [7.46, 2.9, 4.11], [13.84, 3.25, 3.33], [11.59, 5.69, 1.14], [1.62, 12.29, 3.77], [10.93, 13.67, 1.54], [13.29, 10.23, 12.26], [1.24, 4.01, 9.61], [1.53, 2.71, 6.35], [5.23, 7.96, 1.99], [8.77, 5.99, 12.85], [6.21, 5.37, 3.04], [6.56, 5.99, 9.31], [11.79, 4.06, 12.37], [7.78, 14.29, 5.81], [0.52, 6.88, 2.94], [0.26, 10.89, 9.23], [5.04, 10.88, 14.3], [9.66, 13.09, 4.7], [9.89, 7.08, 8.9], [10.67, 10.85, 14.13], [11.82, 2.02, 10.91], [2.33, 9.64, 1.73], [0.96, 6.37, 6.4], [12.44, 13.46, 12.84]], "S": [[11.11, 0.14, 3.59], [12.0, 2.73, 8.78], [12.59, 10.79, 10.19], [0.36, 1.45, 2.31], [8.37, 5.69, 8.02], [6.72, 0.79, 3.98], [3.17, 0.07, 13.27], [8.63, 11.4, 3.61], [1.03, 12.91, 8.59], [14.3, 10.08, 7.17], [1.53, 2.08, 8.48], [0.61, 10.59, 2.73], [1.92, 10.13, 10.52], [2.88, 11.56, 5.48], [5.67, 8.73, 14.23], [2.4, 4.73, 6.01], [5.96, 4.32, 4.98], [13.74, 2.69, 5.56], [4.04, 9.44, 3.14], [1.3, 7.87, 4.8], [2.69, 13.4, 2.19], [6.35, 1.11, 13.57], [13.11, 5.13, 13.86], [10.56, 12.33, 12.47], [3.68, 3.63, 12.84], [14.11, 12.05, 13.27], [6.76, 4.26, 10.74], [4.3, 5.93, 2.03], [11.7, 11.59, 1.64], [13.24, 0.3, 11.11], [7.52, 3.83, 2.07], [1.59, 7.63, 1.09], [9.72, 6.71, 0.62], [2.82, 10.88, 14.27], [5.69, 11.72, 12.32], [6.67, 5.71, 13.94], [1.04, 4.73, 2.65], [8.59, 10.22, 0.23], [5.8, 12.18, 1.62], [8.83, 13.89, 0.86], [1.65, 7.39, 8.26], [4.06, 2.38, 1.89], [4.85, 5.48, 7.93], [0.53, 3.76, 11.58], [7.06, 7.45, 3.13], [14.31, 13.2, 4.99], [12.17, 0.62, 0.18], [11.75, 9.06, 13.36]], "Te": [[3.81, 6.9, 11.4], [11.86, 6.15, 10.6], [12.39, 7.56, 2.77], [8.03, 1.93, 7.49], [9.27, 13.33, 9.41], [11.54, 13.59, 7.9], [6.43, 8.34, 10.42], [5.58, 0.63, 10.03], [9.03, 9.33, 9.7], [9.62, 3.06, 5.52], [4.55, 13.26, 8.15], [6.64, 12.15, 6.78], [11.39, 7.95, 6.97], [11.02, 11.52, 6.22], [11.36, 3.48, 2.57], [0.81, 8.51, 11.94], [9.34, 1.29, 11.24], [12.67, 5.58, 6.35], [3.32, 1.2, 5.37], [9.53, 3.45, 13.45]]}}, "density": {"method": "The volume that VASP's r²SCAN+rVV10 gave after the learned potential's quench.", "known_error": "It was about 4% under the measured density in 32 chalcogenide glasses and films.", "g_per_cm3": 3.63}, "thermal_conductivity": {"method": "Calculated by the harmonic theory of Allen and Feldman, in r²SCAN+rVV10 without spin, by our plane-wave PAW DFT code. That relaxed the cell's atoms again at its volume, to 0.003 eV/Å, and found its force constants by perturbation theory, at 300 eV and Γ. They were interpolated to 4×4×4 wavevectors. The long-ranged forces of the Born charges are left out in this cell, where the filled and empty levels at that k-point, which may be a defect's, lie within 0.5 eV, and the levels there are smeared by 0.05 eV. A mode's diffusivity sums its couplings to the others by the heat flux, and we gave that sum's delta function a Gaussian's standard deviation of 0.52 meV, which is four spacings of the lower half of the modes. The modes have Bose–Einstein statistics, and the structure is frozen at every temperature. Anharmonicity, the long free paths of sound waves, any electrons' heat and a film's interfaces are left out.", "known_error": "It usually reads low, and it failed its check on changes. For about 35 chalcogenide glasses and films at room temperature, it gave a median of about 0.75 of the measured value, and 0.6 to 1.15 for eight in ten. Most bulk selenides read about 0.7, as did Ge₂Sb₂Te₅, the best-measured film, while one laboratory's films and two Te-rich glasses mostly read high. It followed the changes among bulk Ge–Ga–Se glasses, but among like tellurides it did worse than assuming none. Other temperatures are unchecked, and many such glasses soften or crystallise below 600 K.", "at_300_k_w_per_m_k": 0.168, "along_x_y_and_z_at_300_k_w_per_m_k": [0.16, 0.158, 0.185], "by_temperature_w_per_m_k": {"100 K": 0.143, "150 K": 0.156, "200 K": 0.162, "250 K": 0.166, "300 K": 0.168, "400 K": 0.17, "500 K": 0.171, "600 K": 0.172}}, "run_times": ["r²SCAN+rVV10 relaxation, perturbation theory and Allen–Feldman sums in our DFT code (100 atoms): 635 s on 16 vCPUs (AMD EPYC)."]}